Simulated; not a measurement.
{"formula": "Nb3VSe6", "space_group": "P6_322", "property": "magnetic moments under pressure", "method": {"name": "r²SCAN, from cells of slightly less and more volume with the shape and atoms relaxed, at 0 K", "program": "dft", "known_error": "In our tests of r²SCAN on three strongly magnetic metals, the net moment's fall with pressure was within 12% of the measured one in two of them, but three times too small in YFe₂, and in 29 crystals whose d ln m/d ln V was 1 or more, another meta-GGA found no magnetic order in half, and typically differed by a factor of two in the rest."}, "notes": ["The remaining notes are on the crystal's structure and ground state.", "Without a U, r²SCAN can turn an insulating sulfide or selenide with moments into a metal, as r²SCAN did GaV₄S₈ in our tests, though most such metals had no gap in HSE06 either.", "r²SCAN can give a metal moments that are too large, or that the real one lacks, and can choose the wrong order."], "caution": "The crystal's structure or ground state is in some doubt; see the notes after the results.", "values": {"log_moment_slope_with_log_volume": 1.22, "hydrostatic_bulk_modulus_GPa": 79.8}, "structure": {"cell": {"a": 6.056, "c": 12.797}, "sites": [["Nb", "2a", 0, 0, 0], ["Nb", "4f", "1/3", "2/3", 0.5001], ["V", "2c", "1/3", "2/3", 0.25], ["Se", "12i", 0.002, 0.3327, 0.8706]], "relaxed_in": "r²SCAN", "starting_structure": "a calculated one from the Materials Project"}, "ground_state": {"method": "r²SCAN", "program": "dft", "energy_above_hull_meV_per_atom": 0, "magnetic_order": "ferromagnetic", "kind_of_order_is_decided_in_this_method": false}, "notes_on_the_results": {"notes": ["With 2% less and more volume (steps of 0.02 in ln V), and the shape and atoms relaxed, in the same magnetic order, the pressure changes by +1.68 and −1.51 GPa, which is a bulk modulus of 79.8 GPa. Each 1% of volume changes a by 0.28% and c by 0.44%.", "The integral of the spin density's size, which is 0.28 μB per atom, changes by −2.33% when squeezed and by +2.57% when stretched, so d ln m/d ln V is 1.22. The net moment changes by −0.005 and +0.008 μB per formula unit.", "The remaining notes are on the crystal's structure and ground state.", "The magnetic order is undecided, since the lowest states are too close to rank with confidence."]}, "run_times": {"this_property": ["r²SCAN relaxation in a fixed cell, 5 runs (20 atoms, 256 k-points, spin-polarised): from 82 s (3 steps) to 2.7 min (4 steps) on 16 vCPUs (AMD EPYC), summing to 9.7 min."]}}